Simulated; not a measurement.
{"formula": "Au2(Se2O5)(SeO3)2", "space_group": "C2/c", "property": "point defect", "of": {"defect": "Cl on O's site", "site": ["O", "8f", 0.1285, 0.0451, 0.7537]}, "method": {"name": "DD-RSH-CAM supercell at one k-point, with the atoms held where r²SCAN left them after a search in PBEsol, and corrected for its size", "program": "VASP 6.6.1, with our DFT code for the band gap and the permittivities, and pydefect 0.10.1 for the correction", "known_error": "Seventeen donors' levels were 0.19 eV from measured ones on average, but the six deeper than 0.1 eV were 0.4 off and the worst 1.7."}, "notes": ["Only the nearest neighbours are listed, so longer bonds may be left out.", "The remaining notes are on the crystal's structure and ground state.", "In our tests on compounds of Rh, Ir, Pd, Pt or Au with oxygen or a halogen, the gap in r²SCAN was typically 30 to 50% narrower than HSE06's, which may itself be too wide."], "caution": "Some of these results are doubtful; see the notes after them.", "structure": {"cell": {"a": 20.503, "b": 4.189, "c": 13.412, "beta": 115.25}, "sites": [["Au", "4a", 0, 0, 0], ["Au", "4c", 0.25, 0.25, 0], ["Se", "8f", 0.0757, 0.2509, 0.2486], ["Se", "8f", 0.1675, 0.2377, 0.5877], ["O", "4e", 0, 0.0173, 0.25], ["O", "8f", 0.0342, 0.3575, 0.1096], ["O", "8f", 0.0966, 0.0102, 0.499], ["O", "8f", 0.1285, 0.0451, 0.7537], ["O", "8f", 0.1772, 0.4122, 0.4777], ["O", "8f", 0.2337, 0.0501, 0.1243]], "relaxed_in": "r²SCAN", "starting_structure": "a measured one from the Crystallography Open Database"}, "values": {"host_band_gap_eV": 4.22, "stable_charges": [1, 0], "further_charges_may_be_stable": true, "transition_levels": [{"charges": "+1/0", "above_valence_band_eV": 2.63, "below_conduction_band_eV": 1.59}]}, "ground_state": {"method": "r²SCAN", "program": "our DFT code", "energy_above_hull_meV_per_atom": 0, "magnetic_order": "none"}, "notes_on_the_results": {"notes": ["Charges from +1 to −1 were calculated, in a supercell of 102 atoms whose images lie 12.0 Å apart. There, at one mean-value k-point, away from Γ, VASP relaxed 13 defect structures with PBEsol, and then, with r²SCAN, the best at each charge that the defect held. A relaxation stops, often at its first step in the second functional, once it is predicted to gain under 4 meV more in the first or 8 meV in the second, and that gain is counted. One that runs out of steps may have up to 50 meV left. The size correction (after Kumagai and Oba) uses a static permittivity of 5.4 to 10.7 by axis. Of three sites it is on the one that is lowest at a charge of +1, by 0.11 and 0.89 eV in PBEsol. Its other charges were started only there, and on another site its levels may differ. Of the six sites that O has, only three were calculated.", "VASP then ran DD-RSH-CAM on four of the defect's structures and on the perfect cell, with the atoms held. Those are the states that were stable in r²SCAN or might become so, and the hybrid hasn't tested any other charge. The valence-band top is the perfect cell's highest level, moved by r²SCAN's step from its k-point to the true top, and the gap of 4.2 eV is DD-RSH-CAM's by our DFT code. These values leave out spin–orbit coupling, which widens the ground state's gap by 0.05 eV. DD-RSH-CAM's share of exact exchange falls from 100% at short range to 23% at long range, which is the inverse of the crystal's electronic permittivity, and is half way between at 0.4 Å. Where a band edge is made of d levels whose shell isn't full, DD-RSH-CAM's gap can be far too wide: by 1 to 3 eV in the monoxides from MnO to NiO (Liu et al., 2020, J. Phys.: Condens. Matter 32, 015502). In our tests it is 0.7 eV too wide in TiO₂, whose shell is empty, and in LiCoO₂, whose cobalt has no moment, it is 6.5 eV where HSE06 gives 4.2.", "As the Fermi level rises through the gap, the defect's charge goes from +1 to 0. (+1/0) lies 2.63 eV above the valence-band top and 1.59 eV below the conduction-band bottom. No negative state was found to be stable in the gap (but no starting structure put a second electron into the first one's distortion).", "Counting from the valence-band top, the study from r²SCAN's energies, in HSE06's gap of 3.0 eV, has (+1/0) at 1.94 eV. That puts (+1/0) 1.04 eV below HSE06's conduction-band bottom. That study's energy at a charge of 0 isn't plain r²SCAN's, whose self-interaction tends to spread a carrier. The trapped electron's energy is taken from its orbital, as calculated in the same structure without that carrier. Not all of that study's levels are settled.", "At a charge of +1, it has 1 Se at 2.17 Å, where O had 1 Se at 1.63 Å, and lies 0.3 Å off the site. At a charge of 0, with one unpaired electron and 58% of the atoms' spin on one Au, it has 1 Se at 2.22 Å, where O had 1 Se at 1.63 Å, and lies 0.3 Å off the site.", "At a charge of −1, DD-RSH-CAM leaves a force of 1.6 eV/Å, net of any in the perfect cell, on an atom of a localised state that misses being stable by 0.22 eV, so that state might gain up to some tenths of an eV by relaxing. With self-interaction taken out, the study in r²SCAN traps an electron 1.04 eV from the conduction-band bottom, at a charge of 0. Methods can differ by half an eV or more on such a carrier, even on one structure."]}, "run_times": {"this_property": ["Our DFT code, r²SCAN DFPT permittivity and Born charges with their ground state (34 atoms, 40 k-points, further k-points of its own for the field's response): 57 s on 16 vCPUs (Intel Xeon).", "Our DFT code, RPA@r²SCAN dielectric matrix at one q-point with its ground state (34 atoms, 3 k-points, 2,173 empty bands, 100 eV screening cutoff): 3.0 min on 16 vCPUs (Intel Xeon).", "Our DFT code, DD-RSH-CAM single point (34 atoms, 24 k-points): 5.2 min on 32 vCPUs (Intel Xeon).", "Our DFT code, DD-RSH-CAM's screened stand-in single point with band energies (34 atoms, 24 k-points, bands at 3 k-points): 7.8 min on 32 vCPUs (Intel Xeon).", "Our DFT code, r²SCAN single point (34 atoms, 24 k-points): 18 s on 4 vCPUs (AMD EPYC).", "Our DFT code, HSE06 single point with band energies (34 atoms, 24 k-points, bands at 3 k-points): 4.2 min on 32 vCPUs (AMD EPYC).", "Our DFT code, r²SCAN single point with band energies (34 atoms, 48 k-points, bands at 4 k-points): 16 s on 16 vCPUs (AMD EPYC).", "Our DFT code, r²SCAN DFPT Γ-point phonons, permittivity and Born charges with their ground state (34 atoms, 40 k-points, further k-points of its own for the field's response): 3.6 min on 16 vCPUs (AMD EPYC).", "pydefect, finite-size charge corrections, 20 runs: 2 to 4 s each on 4 vCPUs, summing to 50 s.", "Its runs, timed or not, include those on the perfect crystal, and the semilocal search for the defect's structures."]}}